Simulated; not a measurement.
{"material": "amorphous SiO₂/largely crystalline HfO₂ with an oxide layer of 75% Ga and 25% W", "family": "dipole layers between amorphous silica and largely crystalline hafnia", "design": {"dopant": "W", "codopant": "Ga", "share": 75}, "added_cations_1e14_per_cm2": {"Ga": 5.44, "W": 1.81}, "method": "Learned potentials made this structure. NEP89 quenched the two films, and PET-MAD relaxed them, and then, with every mass set to 25 u, melted the middle of the stack at 5000 K, held it at 3200 K for 4.5 ps, cooled it to 1400 K in 9 ps and then to 100 K, and relaxed it. r²SCAN at 500 eV (PAW, Γ point, dipole correction) then relaxed it for up to 12 steps, towards 0.12 eV/Å. Atoms tagged 0 stayed where the potentials put them, and those tagged 2 moved as one body. The undoped stacks' and crystalline oxides' values were calculated beforehand in the DFT code, with the same PAW files. A threshold shift is the vacuum step of a blank, which is the same stack with a layer of HfO₂, less this stack's.", "check_against_measurements": "This method missed its check: for six elements, differences between mean shifts were 0.32 V off, where 0.25 was allowed and predicting no change gives 0.44. That supports a large change's direction, and not its size. The other quantities are unchecked. No measured shift was compared for Ga. No measured shift was compared for W.", "limits": "There is no silicon channel, gate metal or fixed charge, and the layer was put at the interface by hand. The potentials have no explicit long-range electrostatics. PET-MAD's energies favour large dipoles more than r²SCAN's do, so it probably exaggerates differences between layers. The slab's free faces can set its gap. The melt's height is fixed by an assumed volume for each oxide, which the added thickness mostly repeats.", "note": "This is one small glass. Its step scatters from glass to glass by 0.6 to 1.2 V, depending on the layer, so only the mean of many is a prediction. A state's shares are as the DFT code divides it among the atoms, and another division would give other shares.", "zero_of_the_shifts": "The blank only adds HfO₂ to HfO₂, which should shift nothing, yet its vacuum step lies 0.26 ± 0.05 V from that of the stack with no layer, for an unknown cause. So the zero of these shifts is unsure by about that much, and those from the blank were mostly more negative than the measured ones.", "threshold_shift_of_all_cells_V": {"mean": 0.185, "standard_error": 0.071, "cells": 127, "mean_from_the_stack_with_no_layer": 0.453}, "r2SCAN": {"vacuum_step_hafnia_less_silica_eV": -1.793, "slab_gap_eV": 2.994, "highest_filled_state_shares": {"O": 0.95, "Si": 0.0, "Hf": 0.01, "W": 0.0, "Ga": 0.04}, "lowest_empty_state_shares": {"O": 0.4, "Si": 0.01, "Hf": 0.02, "W": 0.56, "Ga": 0.01}, "threshold_shift_V": 0.113, "largest_force_left_eV_per_angstrom": 0.082, "dopants": {"Ga": {"effective_coordination_number": 3.83, "oxygen_bond_angstrom": 1.844, "share_of_its_oxygens_on_Si": 0.33, "share_of_its_oxygens_on_Hf": 0.5}, "W": {"effective_coordination_number": 4.76, "oxygen_bond_angstrom": 1.847, "share_of_its_oxygens_on_Si": 0.22, "share_of_its_oxygens_on_Hf": 0.56}}, "Si_O_Si_bridges": 41, "oxygens_on_one_Si": 14, "O_O_bonds": 0}, "structure_from_the_learned_potentials": {"cell_angstrom": [10.5, 10.5, 29.0], "elements": "O O Si O O Si O Si Si O O O Si O O O O O O O O O O Si O O O O O Si Si O Si Si O O O O Si O O O O Si Si O Si Si Si O O Si Si O Si O O O Si O O O Si O Si O O Si O O O Si O O Hf O O O Hf O Hf O O O O O O Hf O O Hf O O O O O Hf O Hf O Hf O Hf O Hf Hf O Hf Hf Hf O Hf O O Hf O O Hf O Hf O Hf O O O O O O O O Hf Hf O Hf O O O O Hf O Hf O O O O O O W Ga Ga O O Ga O O Ga O Ga O O O O O Ga O W O", "tags": "10111001000001111011110001100110010111100010001010000010110100100001101012122121121112211211112112221122221222212121212211221221111211122221121211111111111111111111111", "positions_angstrom": [[5.796, 2.895, 13.945], [4.267, 9.809, 8.684], [2.243, 1.426, 11.571], [9.969, 3.917, 13.319], [0.951, 2.392, 11.554], [1.011, 0.326, 6.637], [6.202, 9.382, 6.763], [7.763, 0.217, 12.091], [4.406, 6.244, 7.105], [1.91, 1.123, 5.535], [3.037, 5.492, 7.496], [6.726, 3.792, 5.076], [10.164, 8.204, 6.524], [1.23, 6.616, 9.724], [9.192, 0.503, 12.748], [1.72, 0.055, 12.276], [9.15, 3.684, 10.982], [7.624, 4.59, 7.494], [2.215, 9.033, 10.244], [1.977, 8.044, 12.885], [3.593, 1.816, 12.372], [2.693, 1.07, 10.043], [8.337, 10.475, 7.754], [10.288, 6.881, 9.065], [7.386, 8.302, 8.802], [2.059, 4.118, 9.291], [7.648, 9.282, 11.27], [5.408, 3.419, 7.357], [9.9, 5.67, 8.059], [1.457, 9.072, 11.674], [5.692, 4.494, 13.748], [10.489, 1.35, 7.342], [3.357, 1.663, 6.062], [2.1, 5.39, 10.333], [8.288, 2.269, 6.422], [1.15, 4.916, 11.577], [3.614, 5.932, 10.681], [5.392, 4.856, 12.195], [7.636, 7.89, 10.335], [9.252, 4.658, 5.572], [2.946, 2.609, 7.343], [0.332, 9.541, 5.911], [6.401, 6.881, 10.751], [2.288, 4.052, 7.671], [7.985, 3.82, 6.104], [8.599, 2.178, 9.058], [7.923, 2.826, 10.339], [4.647, 9.438, 7.143], [2.769, 10.183, 9.217], [0.233, 6.815, 5.889], [1.908, 10.267, 7.861], [6.268, 4.406, 8.347], [8.918, 1.454, 7.66], [4.84, 5.424, 5.739], [2.105, 2.251, 15.556], [10.433, 8.205, 8.138], [10.408, 8.692, 11.858], [6.673, 3.772, 9.795], [7.622, 9.087, 7.417], [9.069, 7.073, 10.177], [4.16, 0.255, 6.29], [5.475, 5.844, 8.314], [0.061, 3.719, 11.84], [4.175, 7.852, 6.896], [10.364, 5.351, 6.527], [8.543, 8.26, 6.364], [1.026, 4.237, 6.67], [5.043, 6.281, 11.492], [3.591, 1.715, 15.292], [4.233, 2.712, 5.146], [7.35, 1.566, 11.227], [5.255, 3.833, 5.761], [8.122, 7.731, 19.92], [6.794, 0.737, 23.864], [8.821, 2.507, 20.143], [6.798, 4.237, 23.874], [1.543, 0.735, 23.865], [2.456, 0.547, 19.703], [2.839, 9.478, 23.496], [4.415, 5.056, 14.672], [8.596, 5.71, 19.957], [9.565, 2.485, 22.105], [7.648, 0.895, 19.764], [7.009, 2.488, 17.583], [4.674, 2.332, 18.332], [9.236, 7.737, 23.917], [6.843, 5.984, 21.912], [4.756, 1.215, 13.819], [4.579, 5.066, 17.317], [6.839, 9.487, 21.907], [8.859, 9.681, 19.699], [10.095, 5.995, 18.6], [9.679, 2.456, 18.317], [5.138, 7.98, 20.215], [6.844, 2.494, 21.91], [0.285, 9.699, 14.793], [0.914, 1.396, 18.632], [1.591, 5.981, 21.912], [2.841, 2.481, 23.498], [6.795, 7.738, 23.866], [6.38, 7.749, 18.69], [7.005, 5.861, 18.508], [8.091, 9.484, 23.491], [4.311, 9.48, 22.105], [0.177, 0.735, 22.391], [8.092, 2.483, 23.495], [9.926, 10.19, 18.05], [8.092, 5.984, 23.497], [2.84, 5.979, 23.5], [0.176, 7.734, 22.391], [3.985, 7.731, 23.922], [5.936, 4.039, 18.55], [3.989, 4.23, 23.924], [2.559, 7.939, 19.161], [5.426, 7.732, 22.395], [4.434, 9.812, 18.183], [4.314, 5.982, 22.112], [6.069, 0.76, 18.389], [1.543, 7.731, 23.868], [0.18, 4.234, 22.395], [7.513, 3.962, 19.839], [3.592, 9.427, 20.025], [9.236, 0.732, 23.916], [9.563, 9.485, 22.099], [7.254, 9.512, 18.343], [3.984, 0.726, 23.918], [1.594, 2.491, 21.911], [8.27, 8.924, 15.593], [9.949, 4.224, 20.439], [1.951, 3.002, 19.114], [4.525, 9.141, 16.303], [5.43, 4.234, 22.399], [10.206, 0.798, 20.331], [3.564, 2.398, 19.996], [5.904, 0.184, 16.173], [4.316, 2.484, 22.111], [1.59, 9.482, 21.908], [9.239, 4.232, 23.918], [5.425, 0.732, 22.392], [0.135, 8.107, 19.987], [9.001, 5.127, 14.5], [1.547, 4.234, 23.873], [4.994, 0.664, 20.283], [9.564, 5.984, 22.108], [9.075, 4.222, 16.171], [6.688, 0.191, 13.397], [7.068, 5.221, 14.166], [3.304, 5.439, 16.164], [0.07, 8.228, 13.636], [8.681, 2.598, 16.769], [2.106, 6.027, 17.45], [1.497, 1.38, 16.767], [3.578, 8.001, 13.727], [4.867, 4.054, 20.229], [4.163, 9.647, 14.345], [10.247, 0.893, 14.156], [1.091, 2.068, 14.328], [7.439, 10.44, 15.144], [2.296, 3.916, 15.852], [8.837, 1.212, 15.506], [4.787, 7.39, 12.614], [5.666, 7.737, 16.808], [10.01, 6.78, 14.45], [9.81, 9.41, 16.384], [0.539, 8.131, 17.088], [0.936, 7.235, 18.534], [3.301, 7.292, 15.487]]}, "structure_after_r2SCAN": {"cell_angstrom": [10.5, 10.5, 29.0], "elements": "O O Si O O Si O Si Si O O O Si O O O O O O O O O O Si O O O O O Si Si O Si Si O O O O Si O O O O Si Si O Si Si Si O O Si Si O Si O O O Si O O O Si O Si O O Si O O O Si O O Hf O O O Hf O Hf O O O O O O Hf O O Hf O O O O O Hf O Hf O Hf O Hf O Hf Hf O Hf Hf Hf O Hf O O Hf O O Hf O Hf O Hf O O O O O O O O Hf Hf O Hf O O O O Hf O Hf O O O O O O W Ga Ga O O Ga O O Ga O Ga O O O O O Ga O W O", "tags": "10111001000001111011110001100110010111100010001010000010110100100001101012122121121112211211112112221122221222212121212211221221111211122221121211111111111111111111111", "positions_angstrom": [[5.892, 2.87, 13.861], [4.267, 9.809, 8.684], [2.273, 1.415, 11.561], [10.006, 3.869, 13.321], [0.992, 2.394, 11.533], [1.011, 0.326, 6.637], [6.202, 9.382, 6.763], [7.842, 0.22, 12.078], [4.406, 6.244, 7.105], [1.91, 1.123, 5.535], [3.037, 5.492, 7.496], [6.726, 3.792, 5.076], [10.164, 8.204, 6.524], [1.232, 6.611, 9.719], [9.278, 0.498, 12.725], [1.708, 0.054, 12.256], [9.181, 3.686, 10.975], [7.624, 4.59, 7.494], [2.222, 9.028, 10.235], [2.032, 8.046, 12.872], [3.64, 1.756, 12.361], [2.715, 1.065, 10.033], [8.337, 10.475, 7.754], [10.288, 6.881, 9.065], [7.386, 8.302, 8.802], [2.063, 4.118, 9.291], [7.692, 9.293, 11.251], [5.408, 3.419, 7.357], [9.9, 5.67, 8.059], [1.474, 9.058, 11.668], [5.781, 4.468, 13.681], [10.489, 1.35, 7.342], [3.357, 1.663, 6.062], [2.11, 5.393, 10.328], [8.288, 2.269, 6.422], [1.171, 4.916, 11.581], [3.625, 5.936, 10.673], [5.434, 4.85, 12.147], [7.654, 7.897, 10.33], [9.252, 4.658, 5.572], [2.946, 2.609, 7.343], [0.332, 9.541, 5.911], [6.418, 6.896, 10.744], [2.288, 4.052, 7.671], [7.985, 3.82, 6.104], [8.599, 2.178, 9.058], [7.943, 2.837, 10.34], [4.647, 9.438, 7.143], [2.772, 10.179, 9.212], [0.233, 6.815, 5.889], [1.908, 10.267, 7.861], [6.268, 4.406, 8.347], [8.918, 1.454, 7.66], [4.84, 5.424, 5.739], [2.235, 2.247, 15.497], [10.433, 8.205, 8.138], [10.435, 8.651, 11.864], [6.689, 3.773, 9.792], [7.622, 9.087, 7.417], [9.079, 7.071, 10.179], [4.16, 0.255, 6.29], [5.475, 5.844, 8.314], [0.092, 3.711, 11.832], [4.175, 7.852, 6.896], [10.364, 5.351, 6.527], [8.543, 8.26, 6.364], [1.026, 4.237, 6.67], [5.062, 6.281, 11.472], [3.735, 1.725, 15.272], [4.233, 2.712, 5.146], [7.397, 1.574, 11.242], [5.255, 3.833, 5.761], [8.302, 7.67, 19.878], [7.054, 0.677, 23.81], [9.005, 2.446, 20.116], [7.057, 4.176, 23.82], [1.802, 0.675, 23.811], [2.66, 0.492, 19.628], [3.098, 9.417, 23.442], [4.514, 5.011, 14.62], [8.768, 5.649, 19.913], [9.824, 2.425, 22.051], [7.844, 0.832, 19.722], [7.182, 2.412, 17.524], [4.86, 2.26, 18.295], [9.495, 7.677, 23.863], [7.102, 5.923, 21.859], [4.849, 1.193, 13.781], [4.744, 4.999, 17.25], [7.099, 9.427, 21.853], [9.062, 9.611, 19.657], [10.252, 5.988, 18.555], [9.86, 2.411, 18.289], [5.344, 7.919, 20.175], [7.103, 2.433, 21.857], [0.452, 9.694, 14.758], [1.109, 1.358, 18.586], [1.85, 5.921, 21.859], [3.101, 2.421, 23.444], [7.054, 7.678, 23.812], [6.572, 7.695, 18.637], [7.178, 5.806, 18.464], [8.35, 9.423, 23.437], [4.57, 9.419, 22.051], [0.436, 0.675, 22.337], [8.351, 2.423, 23.441], [10.104, 10.158, 18.007], [8.351, 5.924, 23.444], [3.099, 5.919, 23.446], [0.436, 7.674, 22.338], [4.244, 7.671, 23.869], [6.12, 3.977, 18.48], [4.249, 4.169, 23.871], [2.734, 7.908, 19.141], [5.685, 7.671, 22.341], [4.627, 9.734, 18.152], [4.573, 5.921, 22.058], [6.267, 0.695, 18.348], [1.802, 7.671, 23.814], [0.439, 4.174, 22.341], [7.699, 3.889, 19.762], [3.789, 9.372, 20.0], [9.495, 0.671, 23.862], [9.822, 9.425, 22.045], [7.466, 9.448, 18.293], [4.243, 0.666, 23.864], [1.853, 2.431, 21.858], [8.466, 8.9, 15.51], [10.125, 4.172, 20.403], [2.142, 2.955, 19.082], [4.702, 9.081, 16.274], [5.69, 4.173, 22.345], [10.417, 0.745, 20.29], [3.761, 2.344, 19.953], [6.078, 0.12, 16.156], [4.575, 2.424, 22.057], [1.849, 9.422, 21.855], [9.498, 4.172, 23.865], [5.684, 0.671, 22.339], [0.332, 8.067, 19.955], [9.076, 5.106, 14.5], [1.806, 4.174, 23.819], [5.197, 0.606, 20.246], [9.823, 5.924, 22.055], [9.174, 4.2, 16.168], [6.786, 0.17, 13.394], [7.151, 5.196, 14.108], [3.45, 5.396, 16.127], [0.137, 8.209, 13.645], [8.865, 2.548, 16.743], [2.281, 5.962, 17.462], [1.612, 1.378, 16.7], [3.625, 8.009, 13.722], [5.072, 3.999, 20.172], [4.252, 9.637, 14.339], [10.393, 0.879, 14.096], [1.24, 2.057, 14.256], [7.599, 10.414, 15.104], [2.401, 3.902, 15.805], [9.004, 1.178, 15.47], [4.82, 7.374, 12.609], [5.845, 7.675, 16.755], [10.126, 6.734, 14.436], [9.992, 9.391, 16.347], [0.738, 8.107, 17.052], [1.128, 7.186, 18.488], [3.435, 7.252, 15.472]]}, "run_times": ["melt and quench of 2 cells with the learned potential PET-MAD, 64 runs (167 atoms): 2,090 to 6,713 s each on 4 vCPUs (AMD EPYC, Intel Xeon).", "r²SCAN relaxation, 127 runs (167 atoms): 114 to 1,337 s each on 16 vCPUs (AMD EPYC, Intel Xeon).", "HSE06 single point, 4 runs (167 atoms): 432 to 1,443 s each on 16 vCPUs (AMD EPYC, Intel Xeon)."]}